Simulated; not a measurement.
{"formula": "K3AcBi2S6", "space_group": "C2/m", "property": "lattice thermal conductivity", "of": {"temperature_K": 600}, "method": {"name": "the phonons' Boltzmann equation with three-phonon, four-phonon and isotope scattering, and wave-like tunnelling between branches, on forces from r²SCAN+rVV10", "program": "The DFT code, phono3py 4.13 and FourPhonon 1.3, with our own scripts for the force constants", "known_error": "In our tests near 300 K, some in PBEsol, crystals that were too anharmonic for this method or had imaginary modes came out at 0.3 to 4 times the measured value."}, "notes": ["The crystal is taken as perfectly ordered, and any mixing of its elements on one kind of site, as in a solid solution, would usually lower the conductivity, and greatly if their masses differ widely.", "Ac is taken as one isotope, and the defects that radioactive decay leaves in a real crystal, which lower its conductivity, are left out.", "Wavevectors q are in the reciprocal axes of the conventional cell.", "The vibrations are calculated without spin–orbit coupling, which can shift them with such heavy atoms.", "The remaining notes are on the crystal's structure and ground state.", "Without spin–orbit coupling, the gap in r²SCAN+rVV10 of a compound of Pb, Bi or Po can be far wider than the real one, as it is in PbTe and Bi₂Te₃.", "With spin–orbit coupling a gap in r²SCAN+rVV10 is usually too narrow, so it needn't be nearer the real one than the gap without."], "caution": "Some of these results are doubtful; see the notes after them.", "values": {"conductivity_W_per_m_K": null}, "structure": {"cell": {"a": 7.283, "b": 12.619, "c": 7.725, "beta": 108.37}, "sites": [["K", "2a", 0, 0, 0], ["K", "4g", 0, 0.3337, 0], ["Bi", "4h", 0, 0.1668, 0.5], ["Ac", "2d", 0, 0.5, 0.5], ["S", "4i", 0.2262, 0, 0.7158], ["S", "8j", 0.2447, 0.3269, 0.7152]], "relaxed_in": "r²SCAN+rVV10", "starting_structure": "a calculated one from the Alexandria database"}, "ground_state": {"method": "r²SCAN+rVV10", "program": "dft", "energy_above_hull_meV_per_atom": 0, "magnetic_order": "none"}, "notes_on_the_results": {"notes": ["The conductivity isn't settled, since at 600 K the calculated widths of its phonons are on average 14.1% of their frequencies, and we trust this perturbation theory only up to 8%. The fitted force constants give no imaginary phonon.", "The solution itself came to 0.75 W/(m K), as a mean over directions. That and the figures below may be far off, and count as no values. In our tests, crystals that were too anharmonic mostly came out at 0.4 to 0.9 times their measured conductivities, but CuI at 4 times. The force constants were fitted to the forces in 118 randomly displaced supercells, with Born charges found by perturbation theory with r²SCAN.", "By direction, the solution came to 0.89 W/(m K) along a, 0.83 along b and 0.58 along c, and its principal values are 0.52, 0.83 and 0.89. The lowest lies 5° from the normal to a and b.", "The heat capacity is 1.46 MJ/(m³ K). In displacements as large as classical thermal motion's, the cubic forces are 28% of the harmonic ones. The strongest bonds set that figure, which says little of a loosely held atom. Over all the modes, most of which carry little heat, the phonons' widths are on average 14.1% of their frequencies. Four-phonon collisions make 26% of the scattering of those that carry the heat.", "Half of the heat is carried by phonons below 30 cm⁻¹, and nine tenths below 97, in a spectrum that reaches 274. Half is carried by free paths of over 8.2 nm, in modes that hold 0.56% of the heat capacity. Half is carried by phonons that are faster than 1.9 km/s, and half by those that live longer than 4.0 ps. These medians follow whichever modes still carry the heat, so more scattering can raise them.", "By frequency, in steps of 20 cm⁻¹ from zero, the shares of the heat are 31, 27, 16, 13, 5, 4 and 3%, with 3% above 140. By branch, counted from the lowest at each wavevector, the first 6 carry 26, 24, 15, 5, 3 and 4%, and the other 30 together 23%.", "These are the 8 modes with the largest shares of the heat on this mesh of 810 wavevectors, each with its number of equivalent wavevectors, its frequency, speed and lifetime, and their joint share: branch 3 at q = (0, 0, 1/9), ×2, 18 cm⁻¹, 3.5 km/s, 28 ps, 3.7%; branch 1 at q = (0, 1/5, 1/9), ×4, 15 cm⁻¹, 2.2 km/s, 32 ps, 3.3%; branch 2 at q = (1/9, 0, −1/9), ×2, 12 cm⁻¹, 2.0 km/s, 67 ps, 3.0%; branch 3 at q = (0, 1/5, 0), ×2, 22 cm⁻¹, 4.1 km/s, 12 ps, 2.5%; branch 1 at q = (1/9, 0, −1/9), ×2, 12 cm⁻¹, 1.9 km/s, 56 ps, 2.4%; branch 1 at q = (0, 1/5, 0), ×2, 9 cm⁻¹, 1.7 km/s, 65 ps, 2.4%; branch 1 at q = (1/9, 1/5, 0), ×4, 14 cm⁻¹, 2.0 km/s, 25 ps, 2.0%; branch 3 at q = (1/9, 0, 0), ×2, 21 cm⁻¹, 3.9 km/s, 11 ps, 1.9%. The modes nearest Γ also stand for the longer waves that the mesh misses, so their shares, and those of the lowest frequencies, depend on the mesh. The four-phonon rates are sampled at random, so the lifetime and share of a mode that is scattered mostly that way can be far off.", "It would be 29% higher without four-phonon scattering, the same with one isotope of each element, and the same by relaxation times. Tunnelling between modes gives 38% of it, or 0.28 W/(m K), which is left out of the shares of the heat above. Our own correction for the longest sound waves, which phono3py's mesh samples poorly, gives 9% of the conductivity. In grains of 100 nm, whose walls scatter every phonon, it is 0.66 W/(m K), or 88% as much. That includes 0.28 W/(m K) of tunnelling, which was calculated again with the walls' scattering added to the modes' widths. Of the heat in those grains, tunnelling aside, half is carried below 42 cm⁻¹ and nine tenths below 108, and the lowest three branches carry 58%. With tunnelling, the conductivity within such a grain is 0.79 W/(m K) along a, 0.75 along b and 0.48 along c. Tunnelling isn't calculated again for the mean values without four-phonon scattering and with one isotope of each element, but is held at 0.28 W/(m K).", "By the fitted force constants, the lowest optical mode at Γ is 39 cm⁻¹, moving the atoms mostly along c, with 94% of its kinetic energy on Bi; and the lowest mode of the waves that double the cell, at q = (0, 0, 1/2), is 33 cm⁻¹, moving the atoms mostly along a, with 63% of its kinetic energy on Bi and 27% on Ac. Under 40 cm⁻¹ the fit can be off by tens of cm⁻¹, and can hide a weak instability. A mode can be low because its atoms are heavy, so these shares needn't show which atom is held most loosely.", "At 600 K its phonons are strongly damped. Heat then also shifts their frequencies, which is left out, and can change the value by a third or more.", "A separate calculation of its harmonic spectrum, by frozen waves, found no imaginary mode at its own wavevectors."]}, "run_times": {"this_property": ["Drawing of randomly displaced supercells: 1 s on 4 vCPUs (Intel Xeon).", "r²SCAN+rVV10 single point, 122 runs: from 23 s (36 atoms, 6 k-points) to 2.8 min (60 atoms, 6 k-points) on 16 vCPUs, summing to 2.4 h.", "r²SCAN DFPT permittivity and Born charges with their ground state (12 atoms, 45 k-points, 96-point k-mesh for the field's response in a reduced basis, 960-point k-mesh for the sum of the electric susceptibility): 5.0 min on 16 vCPUs (Intel Xeon).", "phono3py and FourPhonon, phonon Boltzmann transport with three-phonon scattering and randomly sampled four-phonon processes, after a fit of force constants to given forces (12 atoms, 810 three-phonon q-points): 5.7 min on 16 vCPUs (Intel Xeon).", "Together these used 42 vCPU-hours."]}}